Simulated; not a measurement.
{"material": "amorphous SiO₂/largely crystalline HfO₂ with an oxide layer of 75% Mg and 25% V", "family": "dipole layers between amorphous silica and largely crystalline hafnia", "design": {"dopant": "V", "codopant": "Mg", "share": 75}, "added_cations_1e14_per_cm2": {"Mg": 5.44, "V": 1.81}, "method": "Learned potentials made this structure. NEP89 quenched the two films, and PET-MAD relaxed them, and then, with every mass set to 25 u, melted the middle of the stack at 5000 K, held it at 3200 K for 4.5 ps, cooled it to 1400 K in 9 ps and then to 100 K, and relaxed it. r²SCAN at 500 eV (PAW, Γ point, dipole correction) then relaxed it for up to 12 steps, towards 0.12 eV/Å. Atoms tagged 0 stayed where the potentials put them, and those tagged 2 moved as one body. The undoped stacks' and crystalline oxides' values were calculated beforehand in the DFT code, with the same PAW files. A threshold shift is the vacuum step of a blank, which is the same stack with a layer of HfO₂, less this stack's.", "check_against_measurements": "This method missed its check: for six elements, differences between mean shifts were 0.32 V off, where 0.25 was allowed and predicting no change gives 0.44. That supports a large change's direction, and not its size. The other quantities are unchecked. No measured shift was compared for V.", "limits": "There is no silicon channel, gate metal or fixed charge, and the layer was put at the interface by hand. The potentials have no explicit long-range electrostatics. PET-MAD's energies favour large dipoles more than r²SCAN's do, so it probably exaggerates differences between layers. The slab's free faces can set its gap. The melt's height is fixed by an assumed volume for each oxide, which the added thickness mostly repeats.", "note": "This is one small glass. Its step scatters from glass to glass by 0.6 to 1.2 V, depending on the layer, so only the mean of many is a prediction. A state's shares are as the DFT code divides it among the atoms, and another division would give other shares.", "zero_of_the_shifts": "The blank only adds HfO₂ to HfO₂, which should shift nothing, yet its vacuum step lies 0.26 ± 0.05 V from that of the stack with no layer, for an unknown cause. So the zero of these shifts is unsure by about that much, and those from the blank were mostly more negative than the measured ones.", "threshold_shift_of_all_cells_V": {"mean": -0.298, "standard_error": 0.081, "cells": 127, "mean_from_the_stack_with_no_layer": -0.029}, "r2SCAN": {"vacuum_step_hafnia_less_silica_eV": -1.686, "slab_gap_eV": 1.972, "highest_filled_state_shares": {"O": 0.94, "Si": 0.04, "Hf": 0.0, "V": 0.01, "Mg": 0.01}, "lowest_empty_state_shares": {"O": 0.23, "Si": 0.0, "Hf": 0.04, "V": 0.73, "Mg": 0.0}, "threshold_shift_V": 0.952, "largest_force_left_eV_per_angstrom": 0.177, "dopants": {"Mg": {"effective_coordination_number": 4.35, "oxygen_bond_angstrom": 1.999, "share_of_its_oxygens_on_Si": 0.63, "share_of_its_oxygens_on_Hf": 0.32}, "V": {"effective_coordination_number": 4.01, "oxygen_bond_angstrom": 1.76, "share_of_its_oxygens_on_Si": 0.3, "share_of_its_oxygens_on_Hf": 0.6}}, "Si_O_Si_bridges": 40, "oxygens_on_one_Si": 16, "O_O_bonds": 0}, "structure_from_the_learned_potentials": {"cell_angstrom": [10.5, 10.5, 29.0], "elements": "O O Si O O O O O O O Si O O O Si Si O O Si Si O O Si Si O O Si O Si Si O Si Si Si Si Si O Si Si O Si O Si O O O O O Si O O O O O O Si O O O O O O O Si O O Si O O O O O O Hf Hf Hf O O O Hf O O O O O Hf O O O Hf Hf Hf O O O Hf O O O O O Hf O O O O O O O Hf O O O O Hf O Hf O O Hf Hf O O O Hf O O O O O Hf O Hf Hf Hf Hf O Hf O O O Hf O Hf V O O Mg O V Mg O O O O O O Mg Mg Mg O O Mg", "tags": "1010001011010010111101101000001110001111111110101111000010000010000101112211222121112211111212222121121221212212111112122111222222211112111222211111111111111111111", "positions_angstrom": [[8.373, 8.655, 10.316], [10.096, 2.97, 6.337], [0.647, 10.227, 11.555], [10.276, 7.886, 8.46], [8.275, 9.634, 7.817], [0.673, 5.413, 7.579], [8.368, 2.395, 10.597], [6.567, 9.819, 5.672], [1.132, 6.312, 10.037], [9.733, 0.425, 11.41], [7.968, 6.648, 6.686], [4.134, 4.468, 13.067], [10.433, 0.871, 7.882], [6.603, 4.826, 8.678], [4.351, 5.061, 14.574], [10.237, 1.318, 6.327], [5.238, 2.268, 13.634], [8.418, 1.985, 13.224], [6.08, 9.822, 16.418], [1.325, 4.916, 10.964], [8.426, 7.992, 5.83], [3.751, 2.284, 11.449], [4.8, 3.175, 12.325], [3.906, 7.888, 8.236], [5.704, 6.255, 10.699], [9.047, 0.356, 5.703], [1.273, 0.52, 8.713], [5.052, 3.951, 6.857], [8.095, 9.594, 6.204], [8.754, 8.41, 8.769], [5.884, 3.728, 11.232], [4.832, 7.585, 11.076], [3.143, 2.672, 9.994], [2.573, 0.771, 6.173], [4.541, 2.48, 7.307], [5.128, 10.182, 6.337], [1.506, 5.648, 12.361], [8.431, 1.318, 11.808], [7.464, 9.09, 11.628], [5.703, 5.884, 14.821], [6.537, 4.941, 10.327], [3.68, 7.38, 12.114], [1.041, 0.638, 14.245], [2.578, 4.191, 10.222], [8.608, 6.97, 15.376], [2.347, 10.496, 7.608], [5.098, 0.522, 15.867], [4.578, 6.407, 8.087], [9.144, 3.754, 10.286], [0.038, 3.963, 11.078], [8.134, 4.976, 10.669], [7.264, 0.196, 11.638], [7.896, 7.128, 8.255], [5.435, 1.147, 7.019], [3.135, 2.264, 6.511], [9.962, 4.317, 7.299], [5.944, 8.598, 11.615], [4.354, 2.448, 8.914], [2.32, 7.533, 7.997], [6.473, 6.124, 6.329], [8.878, 5.3, 6.576], [1.109, 0.936, 5.492], [4.155, 8.316, 9.755], [0.96, 6.769, 8.473], [9.624, 3.639, 8.746], [4.681, 8.892, 7.222], [5.628, 5.337, 7.48], [1.862, 1.864, 9.43], [3.78, 10.468, 5.413], [8.046, 8.425, 13.003], [1.067, 2.139, 14.862], [1.186, 10.024, 10.001], [5.815, 5.678, 21.576], [7.07, 2.176, 23.158], [0.5, 3.165, 16.434], [5.651, 2.158, 19.382], [8.538, 5.68, 21.763], [5.815, 2.177, 21.575], [5.778, 0.427, 23.532], [3.452, 9.061, 19.019], [5.776, 7.433, 23.532], [10.199, 2.337, 18.447], [2.031, 2.319, 17.598], [4.416, 5.69, 17.839], [0.523, 3.929, 23.524], [9.654, 7.428, 22.05], [7.619, 10.421, 16.378], [9.897, 7.277, 19.992], [7.532, 1.681, 18.772], [1.361, 8.792, 16.24], [8.992, 0.56, 17.872], [7.072, 9.175, 23.158], [4.712, 0.376, 19.933], [3.29, 2.179, 21.772], [5.818, 9.173, 21.574], [9.652, 3.928, 22.05], [0.524, 0.428, 23.525], [6.72, 2.671, 15.757], [8.54, 9.177, 21.764], [4.661, 7.641, 19.938], [3.142, 8.477, 17.118], [4.402, 7.431, 22.062], [0.174, 9.881, 17.482], [8.219, 7.426, 23.58], [2.964, 3.928, 23.584], [7.084, 6.989, 19.173], [5.776, 3.931, 23.533], [4.458, 3.877, 19.911], [8.217, 3.928, 23.576], [1.814, 9.177, 23.157], [9.678, 4.378, 19.854], [0.522, 7.428, 23.525], [2.043, 10.434, 19.397], [9.197, 2.179, 16.422], [5.619, 5.708, 19.427], [2.062, 10.183, 15.08], [1.271, 1.859, 19.536], [0.566, 5.672, 21.568], [6.815, 4.095, 19.214], [1.816, 5.676, 23.156], [7.071, 5.678, 23.157], [1.907, 3.865, 19.746], [1.894, 7.742, 19.407], [8.413, 9.394, 18.899], [9.653, 0.429, 22.052], [3.287, 9.181, 21.772], [2.963, 0.429, 23.587], [3.288, 5.68, 21.77], [0.562, 2.176, 21.57], [8.219, 0.427, 23.579], [4.404, 0.429, 22.063], [10.066, 0.439, 19.941], [8.532, 3.577, 18.439], [0.228, 9.006, 19.423], [6.688, 8.811, 19.591], [4.404, 3.931, 22.06], [9.107, 4.974, 17.19], [3.254, 3.94, 18.065], [0.601, 7.518, 14.885], [0.564, 9.174, 21.57], [8.536, 2.177, 21.763], [1.816, 2.178, 23.156], [2.962, 7.428, 23.585], [0.706, 5.702, 19.356], [9.857, 6.218, 16.167], [5.622, 9.419, 17.988], [0.558, 8.728, 12.15], [9.845, 8.576, 13.717], [4.122, 3.744, 15.6], [5.222, 2.253, 15.438], [1.511, 5.876, 14.219], [5.85, 8.464, 15.605], [4.724, 2.486, 17.712], [1.441, 4.874, 17.558], [10.079, 10.404, 14.508], [0.17, 4.895, 15.231], [3.194, 6.086, 15.066], [8.474, 1.183, 14.9], [1.881, 7.46, 11.629], [6.897, 7.366, 14.347], [0.122, 7.192, 17.422], [1.462, 0.626, 12.653], [4.478, 7.1, 16.247]]}, "structure_after_r2SCAN": {"cell_angstrom": [10.5, 10.5, 29.0], "elements": "O O Si O O O O O O O Si O O O Si Si O O Si Si O O Si Si O O Si O Si Si O Si Si Si Si Si O Si Si O Si O Si O O O O O Si O O O O O O Si O O O O O O O Si O O Si O O O O O O Hf Hf Hf O O O Hf O O O O O Hf O O O Hf Hf Hf O O O Hf O O O O O Hf O O O O O O O Hf O O O O Hf O Hf O O Hf Hf O O O Hf O O O O O Hf O Hf Hf Hf Hf O Hf O O O Hf O Hf V O O Mg O V Mg O O O O O O Mg Mg Mg O O Mg", "tags": "1010001011010010111101101000001110001111111110101111000010000010000101112211222121112211111212222121121221212212111112122111222222211112111222211111111111111111111", "positions_angstrom": [[8.455, 8.69, 10.305], [10.096, 2.97, 6.337], [0.864, 10.189, 11.426], [10.276, 7.886, 8.46], [8.275, 9.634, 7.817], [0.673, 5.413, 7.579], [8.434, 2.37, 10.565], [6.567, 9.819, 5.672], [1.128, 6.303, 10.005], [9.993, 0.464, 11.255], [7.968, 6.648, 6.686], [4.485, 4.555, 13.158], [10.433, 0.871, 7.882], [6.603, 4.826, 8.678], [5.17, 5.077, 14.578], [10.237, 1.318, 6.327], [5.564, 2.273, 13.56], [8.942, 2.086, 13.098], [7.187, 9.776, 16.189], [1.388, 4.909, 10.907], [8.426, 7.992, 5.83], [3.813, 2.43, 11.5], [4.982, 3.199, 12.336], [3.906, 7.888, 8.236], [5.775, 6.26, 10.726], [9.047, 0.356, 5.703], [1.273, 0.52, 8.713], [5.052, 3.951, 6.857], [8.095, 9.594, 6.204], [8.754, 8.41, 8.769], [6.0, 3.726, 11.187], [4.981, 7.612, 11.144], [3.174, 2.669, 10.014], [2.573, 0.771, 6.173], [4.541, 2.48, 7.307], [5.128, 10.182, 6.337], [1.767, 5.668, 12.224], [8.704, 1.314, 11.764], [7.699, 9.07, 11.711], [6.638, 5.691, 14.594], [6.61, 4.958, 10.308], [3.813, 7.411, 12.214], [1.78, 0.609, 13.978], [2.587, 4.186, 10.088], [9.756, 6.905, 15.041], [2.347, 10.496, 7.608], [6.122, 0.391, 15.614], [4.578, 6.407, 8.087], [9.195, 3.75, 10.291], [0.089, 3.987, 11.079], [8.204, 4.995, 10.644], [7.544, 0.176, 11.83], [7.896, 7.128, 8.255], [5.435, 1.147, 7.019], [3.135, 2.264, 6.511], [9.962, 4.317, 7.299], [6.153, 8.579, 11.668], [4.354, 2.448, 8.914], [2.32, 7.533, 7.997], [6.473, 6.124, 6.329], [8.878, 5.3, 6.576], [1.109, 0.936, 5.492], [4.157, 8.24, 9.819], [0.96, 6.769, 8.473], [9.624, 3.639, 8.746], [4.681, 8.892, 7.222], [5.628, 5.337, 7.48], [1.893, 1.801, 9.52], [3.78, 10.468, 5.413], [8.512, 8.391, 12.941], [1.968, 2.107, 14.574], [1.295, 9.886, 9.867], [7.09, 5.642, 21.239], [8.345, 2.14, 22.821], [1.667, 3.248, 16.137], [6.901, 2.124, 19.048], [9.813, 5.644, 21.426], [7.091, 2.141, 21.238], [7.053, 0.392, 23.195], [4.707, 9.096, 18.783], [7.051, 7.397, 23.195], [11.43, 2.256, 18.029], [3.221, 2.328, 17.25], [5.606, 5.696, 17.587], [1.798, 3.893, 23.187], [10.929, 7.393, 21.714], [8.67, 10.471, 16.139], [11.14, 7.245, 19.652], [8.782, 1.63, 18.516], [2.594, 8.744, 15.933], [10.202, 0.51, 17.511], [8.347, 9.139, 22.821], [5.922, 0.388, 19.632], [4.565, 2.144, 21.435], [7.094, 9.138, 21.237], [10.928, 3.893, 21.713], [1.799, 0.392, 23.188], [7.522, 2.61, 15.311], [9.815, 9.142, 21.427], [5.941, 7.605, 19.625], [4.382, 8.624, 16.858], [5.677, 7.396, 21.725], [1.438, 9.889, 17.153], [9.495, 7.391, 23.244], [4.24, 3.893, 23.247], [8.35, 6.929, 18.806], [7.052, 3.895, 23.196], [5.732, 3.833, 19.59], [9.492, 3.893, 23.239], [3.09, 9.142, 22.82], [10.912, 4.255, 19.541], [1.798, 7.393, 23.188], [3.278, 10.453, 19.117], [10.161, 2.408, 16.187], [6.868, 5.672, 19.1], [2.916, 10.148, 14.636], [2.471, 1.834, 19.182], [1.841, 5.637, 21.231], [7.993, 4.064, 18.654], [3.091, 5.64, 22.819], [8.347, 5.643, 22.82], [3.14, 3.812, 19.451], [3.155, 7.758, 19.097], [9.678, 9.344, 18.521], [10.928, 0.394, 21.715], [4.563, 9.145, 21.435], [4.239, 0.393, 23.25], [4.564, 5.644, 21.433], [1.838, 2.141, 21.233], [9.494, 0.391, 23.242], [5.679, 0.394, 21.726], [11.284, 0.414, 19.6], [9.763, 3.533, 18.035], [1.492, 8.982, 19.081], [7.99, 8.733, 19.279], [5.68, 3.895, 21.724], [10.586, 4.986, 16.948], [4.454, 3.927, 17.773], [1.66, 7.57, 14.585], [1.84, 9.138, 21.233], [9.811, 2.142, 21.426], [3.092, 2.142, 22.819], [4.237, 7.393, 23.248], [1.862, 5.632, 19.013], [11.174, 6.276, 15.763], [6.84, 9.42, 17.784], [0.795, 8.716, 12.058], [10.411, 8.547, 13.778], [4.962, 3.795, 15.602], [6.012, 2.158, 15.335], [2.864, 6.148, 13.67], [7.015, 8.345, 15.49], [5.887, 2.359, 17.383], [2.703, 4.888, 17.283], [10.816, 10.482, 14.411], [1.528, 4.996, 14.916], [4.208, 6.298, 15.055], [9.309, 1.39, 14.754], [2.069, 7.491, 11.375], [7.897, 7.096, 14.274], [1.411, 7.238, 17.074], [1.879, 0.573, 12.34], [5.582, 7.145, 16.158]]}, "run_times": ["melt and quench of 2 cells with the learned potential PET-MAD, 64 runs (163 atoms): 3,228 to 6,364 s each on 4 vCPUs (AMD EPYC, Intel Xeon).", "r²SCAN relaxation, 128 runs (163 atoms): 107 to 753 s each on 16 vCPUs (AMD EPYC, Intel Xeon).", "HSE06 single point, 4 runs (163 atoms): 547 to 902 s each on 16 vCPUs (AMD EPYC, Intel Xeon)."]}